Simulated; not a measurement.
{"formula": "V4O5F7", "space_group": "P1", "property": "relaxed structure and formation energy", "method": {"name": "r²SCAN+U (U = 1 eV on V)", "program": "dft", "known_error": "On oxides and halides with a U in our tests, it missed measured formation enthalpies by 0.03 eV per atom and volumes by 1% on average. Its competing phases and elements may have used any of our builds. Put on one zero, their energies agreed within 0.13 meV per atom in nine of ten, but about one magnetic run in fifty ended in another state."}, "notes": ["DFT took every step of the relaxation. No distortion of lower symmetry was looked for, except any that an order of spins or orbitals brings, so the crystal may be unstable against one.", "The hull is built from a list of measured and predicted phases of these elements, in the same method. Most of those were relaxed by a learned potential and then loosely by DFT, which in a few left the potential's cell as it was.", "The energies of the metals with a U, and of O₂, F₂ and Cl₂, each have a shift that is fitted to measured formation enthalpies.", "In our tests on fluorides of Cr and Co, the method favoured the metal's higher valence by about 0.2 eV per metal atom, which bears on the energy above the hull.", "A label such as V1 counts that element's sites, in the structure's order.", "The formation energy is relative to V's fitted energy, O₂'s fitted energy and F₂'s fitted energy.", "The relaxed crystal is itself among the listed phases, one from the Materials Project.", "Its gap is called direct or indirect in the zone of the magnetic cell, which is twice as large as the crystal's primitive cell and folds its bands.", "In our tests on five chlorides and bromides, the gap in r²SCAN with a U was up to 1.5 eV too narrow. We have tested no fluoride, whose gap may be several eV too narrow.", "r²SCAN+U can choose the wrong magnetic order, or give one to a crystal that really has none.", "A U can give moments to a compound with one d electron that really has none, as it does the metal SrVO₃, and VO₂, whose ions really pair."], "caution": "Some of these results are doubtful; see the notes after them.", "structure": {"cell": {"a": 5.102, "b": 5.274, "c": 8.933, "alpha": 73.21, "beta": 89.77, "gamma": 61.08}, "sites": [["V", "1a", 0, 0, 0], ["V", "1a", 0.204, 0.5709, 0.7536], ["V", "1a", 0.5057, 0.0669, 0.4999], ["V", "1a", 0.7806, 0.517, 0.2591], ["O", "1a", 0.132, 0.2862, 0.3465], ["O", "1a", 0.1993, 0.8127, 0.8826], ["O", "1a", 0.621, 0.3055, 0.4121], ["O", "1a", 0.8428, 0.7996, 0.0864], ["O", "1a", 0.8479, 0.7929, 0.6689], ["F", "1a", 0.1609, 0.3019, 0.9322], ["F", "1a", 0.2918, 0.2708, 0.6457], ["F", "1a", 0.3179, 0.8217, 0.168], ["F", "1a", 0.3551, 0.7748, 0.5921], ["F", "1a", 0.6671, 0.3003, 0.8419], ["F", "1a", 0.6976, 0.7981, 0.3767], ["F", "1a", 0.7659, 0.3118, 0.1206]], "relaxed_in": "r²SCAN+U (U = 1 eV on V)", "before_relaxation": {"source": "a calculated one from the Materials Project", "space_group": "P1", "cell": {"a": 5.057, "b": 5.264, "c": 8.846, "alpha": 73.23, "beta": 89.82, "gamma": 61.35}, "sites": [["V", "1a", 0, 0, 0], ["V", "1a", 0.2057, 0.5698, 0.7553], ["V", "1a", 0.5081, 0.0643, 0.5011], ["V", "1a", 0.7816, 0.5162, 0.259], ["O", "1a", 0.1431, 0.2848, 0.3423], ["O", "1a", 0.21, 0.8062, 0.883], ["O", "1a", 0.6334, 0.3033, 0.4156], ["O", "1a", 0.8335, 0.7993, 0.0836], ["O", "1a", 0.8397, 0.7917, 0.6734], ["F", "1a", 0.1669, 0.2961, 0.9366], ["F", "1a", 0.2822, 0.2735, 0.6438], ["F", "1a", 0.3159, 0.8142, 0.174], ["F", "1a", 0.3472, 0.7766, 0.5866], ["F", "1a", 0.6703, 0.2992, 0.8359], ["F", "1a", 0.7102, 0.7955, 0.3774], ["F", "1a", 0.7621, 0.3079, 0.1209]]}}, "values": {"formation_energy_eV_per_atom": -2.772, "energy_above_hull_meV_per_atom": 5, "band_gap_eV": 1.13, "gap_is_direct": false, "least_direct_gap_eV": 1.15, "density_g_per_cm3": 3.48, "volume_Å3_per_atom": 12.42, "magnetic_order": "antiferromagnetic", "kind_of_order_is_decided_in_this_method": true, "net_moment_μB_per_formula_unit": 0.0, "dimensions_of_bonding": 3, "is_polar": true, "nearest_neighbours_Å": {"V–O": 1.63, "V–F": 1.87}, "neighbours": {"V1": "2 O at 1.64 and 1.65 Å (103° apart) and 4 F (2 at 1.87, 1 at 2.07 and 1 at 2.10 Å) [VO₂F₄ octahedron, uneven bonds, angles 78 to 103°]", "V2": "2 O at 1.64 and 1.94 Å and 4 F at 1.90 to 2.08 Å [VO₂F₄ octahedron, uneven bonds, angles 80 to 99°]", "V3 and V4": "3 O (1 at 1.63 to 1.64 and 2 at 1.93 to 1.96 Å) and 3 F at 1.89 to 2.10 Å [VO₃F₃ octahedron, uneven bonds, angles 81 to 99°]", "O1, O2, O3, O4 and O5": "2 V (1 at 1.63 to 1.65 and 1 at 1.93 to 1.96 Å) (143 to 163° apart)", "F1, F2, F4, F5, F6 and F7": "2 V at 1.87 to 2.10 Å (143 to 162° apart)", "F3": "2 V at 1.87 and 2.10 Å (148° apart)"}, "shortest_distances_of_other_pairs_Å": {"V–V": 3.41}, "lowest_mixture_of_other_formulas": [{"formula": "VOF2", "space_group": "Cc", "share_of_atoms": 0.75, "formation_energy_eV_per_atom": -2.88, "structure_is_from": "our own calculations"}, {"formula": "VO2F", "space_group": "Cc", "share_of_atoms": 0.25, "formation_energy_eV_per_atom": -2.469, "structure_is_from": "the Materials Project"}], "energy_above_that_mixture_meV_per_atom": 5}, "notes_on_the_results": {"notes": ["Through their 2 O and 4 F, V1 and V2 each share corners with 6 V (V–O/F–V 143 to 158°). Through their 3 O and 3 F, V3 and V4 each share corners with 6 V (V–O/F–V 148 to 163°).", "Another structure of this formula, one from the Materials Project in space group P1 too but with its atoms arranged differently, lies 6 meV per atom above the crystal.", "Occupations of the d shells' natural orbitals, out of 1 for each spin, with U = 1 eV on V: V1, majority 0.38, 0.33, 0.30, 0.29, 0.25 and minority 0.36, 0.35, 0.29, 0.28, 0.25; V2, majority 0.97, 0.35, 0.31, 0.26, 0.22 and minority 0.29, 0.21, 0.20, 0.19, 0.09; V3, majority 0.93, 0.36, 0.31, 0.29, 0.22 and minority 0.30, 0.22, 0.21, 0.19, 0.09; V4, majority 0.93, 0.35, 0.30, 0.29, 0.23 and minority 0.29, 0.22, 0.21, 0.19, 0.10.", "The electrons with a U may settle in several states, and this is the lowest that a search found in this cell."]}, "run_times": {"relaxation_and_ground_state": ["The learned potential PET-OMat, first guess at the structure, which DFT may not use (16 atoms): 21 s on 4 vCPUs (Intel Xeon).", "r²SCAN+U single point, 95 runs: from 9 s (16 atoms, 60 k-points, spin-polarised) to 90 s (32 atoms, 128 k-points, spin-polarised) on 16 vCPUs (AMD EPYC), summing to 50 min.", "r²SCAN+U search for the lowest filling of the orbitals, 4 runs (spin-polarised, light settings): from 21 s (16 atoms, 18 k-points) to 27 s (32 atoms, 8 k-points) on 4 vCPUs (AMD EPYC), summing to 95 s.", "r²SCAN+U relaxation, 11 runs (spin-polarised): from 22 s (16 atoms, 60 k-points, 6 steps) to 81 s (32 atoms, 32 k-points, 7 steps) on 16 vCPUs (AMD EPYC), summing to 8.7 min.", "r²SCAN+U single point with band energies, 2 runs (32 atoms, 128 k-points, spin-polarised): 55 s (bands at 15 k-points) and 78 s (bands at 68 k-points) on 16 vCPUs (AMD EPYC).", "Together these used 16 vCPU-hours."]}}